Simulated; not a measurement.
{"material": "Cu₂Sb on O-terminated diamond(110)", "family": "contacts to diamond", "design": {"semiconductor": "diamond", "face": "(110)", "contact": "Cu2Sb", "termination": "O"}, "name": "Cu₂Sb on O-terminated diamond(110)", "semiconductor": "diamond", "semiconductor_face": "(110)", "contact": "Cu2Sb", "contact_structure": "relaxed from COD 9008317", "contact_space_group": "P4/nmm", "spin": "none, so any magnetic order is left out", "terminating_element": "O", "segregated_element": null, "method": "Periodic cells of alternating semiconductor and contact, each with two interfaces and its own orientation of the contact, which takes the strain. The learned potential PET-MAD chose each cell's endings and arrangement. Our DFT code then relaxed all but the semiconductor's middle in r²SCAN (PAW, 480 eV). A barrier joins r²SCAN's Fermi level to the bulk's HSE06 band edges through the electrostatic potential in that middle, with spin–orbit coupling in the valence edge. It and the interface energy are means of the cell's two interfaces. The interface energy is against the bulk semiconductor and the strained contact, whose strain energy is the learned potential's, at the chemical potentials given, which are in the middle of any range that is left free, and against the pure element for any added atoms. That with no reservoir has each cell at the potentials that favour it least, of those that the two crystals allow. A relaxation has settled once its forces are under 0.12 eV/Å and the next step promises under 0.03 eV, or once they are under 0.35 eV/Å and two steps have gained under 0.03 eV.", "check_against_measurements": {"summary": "This method failed its comparison with measurements on such contacts. Against published hole barriers of 38 contacts on bare or terminated diamond, it was 0.62 eV off (root mean square), and 0.31 eV too high on average. The difference between two contacts or terminations was 0.66 eV off, which ties with the 0.67 eV of predicting none. Compounds and interface energies are unchecked. That comparison came before terminated faces were made to keep their order, and a rerun of most of those cases was no better. The calculated gap is 5.30 eV, against a measured 5.47 (as quoted by Baumann and Nemanich, Journal of Applied Physics 83, 2072, 1998). So these values are this method's, and aren't known to be a real contact's.", "properties": {}}, "notes": ["with one cell, the barrier is that of the arrangement found, and another search could give a different one", "every interface is clean and at 0 K; the search lets the outer 3 to 4 Å of each crystal mix, which for a reactive metal can take up most or all of the contact, as that may be only 11 Å thick", "the search is short and can miss the lowest arrangement, and the barriers have no image lowering or band bending", "the k-mesh is shifted to leave out the zone's centre, so states at a band's very edge aren't sampled; a negative barrier means that the Fermi level lies in the band, and its size is rough", "VASP supplied the band edges' small steps from the k-mesh to the true extrema, and the spin–orbit shift", "each face has one terminating atom for each of its outer atoms, and the search favoured arrangements that keep that layer on it under the contact"], "electron_barrier_eV": 4.06, "hole_barrier_eV": 1.24, "hse06_band_gap_eV": 5.3, "interface_energy_J_per_m2": 1.71, "interface_energy_with_no_reservoir_J_per_m2": 1.71, "values_are": "means over the cells", "cells_without_a_result": 0, "barrier_standard_error_eV": 0.52, "barrier_standard_error_is": "from the 0.52 eV by which such a contact's cells usually scatter", "chemical_potentials_against_the_elements_eV": {"C": 0.0, "Cu": 0.03, "Sb": 0.03}, "cells": [{"contact_face": "(101)", "contact_strains_percent": [-1.8, -5.7], "area_angstrom2": 53.8, "formula": "C180Cu36O24Sb16", "electron_barrier_eV": 4.06, "hole_barrier_eV": 1.24, "interface_energy_J_per_m2": 1.71, "k_mesh": [4, 4, 1], "largest_force_eV_per_angstrom": 0.342, "relaxation_settled": true, "thickest_mixed_layer_angstrom": 0.0, "contact_atoms": 52, "contact_atoms_over_3.6_angstrom_from_the_semiconductors": 44, "structure_from_the_learned_potential": {"lattice_angstrom": [[0.0, 7.121, 0.0], [-7.553, 0.0, 0.0], [0.62, 2.379, 37.106]], "species": ["Cu", "Cu", "Sb", "Sb", "Sb", "Sb", "Cu", "Cu", "Cu", "Cu", "Cu", "Cu", "O", "O", "O", "O", "O", "O", "O", "O", "O", "O", "O", "O", "C", "C", "C", "C", "C", "C", "C", "C", "C", "C", "C", "C", "C", "C", "C", "C", "C", "C", "C", "C", "C", "C", "C", "C", "C", "C", "C", "C", "C", "C", "C", "C", "C", "C", "C", "C", "C", "C", "C", "C", "C", "C", "C", "C", "C", "C", "C", "C", "C", "C", "C", "C", "C", "C", "C", "C", "C", "C", "C", "C", "C", "C", "C", "C", "C", "C", "C", "C", "C", "C", "C", "C", "C", "C", "C", "C", "C", "C", "C", "C", "C", "C", "C", "C", "C", "C", "C", "C", "C", "C", "C", "C", "C", "C", "C", "C", "C", "C", "C", "C", "C", "C", "C", "C", "C", "C", "C", "C", "C", "C", "C", "C", "C", "C", "C", "C", "C", "C", "C", "C", "C", "C", "C", "C", "C", "C", "C", "C", "C", "C", "C", "C", "C", "C", "C", "C", "C", "C", "C", "C", "C", "C", "C", "C", "C", "C", "C", "C", "C", "C", "C", "C", "C", "C", "C", "C", "C", "C", "C", "C", "C", "C", "C", "C", "C", "C", "C", "C", "C", "C", "C", "C", "C", "C", "C", "C", "C", "C", "C", "C", "O", "O", "O", "O", "O", "O", "O", "O", "O", "O", "O", "O", "Cu", "Cu", "Cu", "Cu", "Cu", "Cu", "Sb", "Sb", "Sb", "Sb", "Cu", "Cu", "Cu", "Cu", "Cu", "Cu", "Cu", "Cu", "Sb", "Sb", "Sb", "Sb", "Cu", "Cu", "Cu", "Cu", "Cu", "Cu", "Cu", "Cu", "Sb", "Sb", "Sb", "Sb", "Cu", "Cu", "Cu", "Cu", "Cu", "Cu"], "cartesian_positions_angstrom": [[-7.284, 5.539, -14.862], [-3.503, 5.542, -14.842], [-7.29, 2.922, -14.085], [-3.535, 2.954, -14.074], [-1.594, 0.026, -13.802], [-5.379, 0.013, -13.8], [-1.654, 4.554, -13.36], [-5.47, 4.554, -13.35], [-7.404, 5.928, -12.282], [-3.635, 5.791, -12.271], [-1.364, 2.249, -12.259], [-5.151, 2.245, -12.254], [-6.258, 5.238, -10.916], [-6.343, 1.677, -10.902], [-2.568, 2.771, -10.891], [-2.472, 6.354, -10.881], [-3.917, 1.002, -10.579], [-4.913, 7.022, -10.571], [-1.122, 4.553, -10.553], [-0.134, 3.463, -10.554], [-4.91, 3.488, -10.532], [-3.886, 4.538, -10.534], [-1.144, 0.986, -10.538], [-0.132, 7.043, -10.529], [-6.296, 5.504, -9.588], [-6.295, 1.949, -9.582], [-2.521, 2.5, -9.568], [-2.515, 6.07, -9.565], [-4.996, 6.278, -9.372], [-4.986, 2.716, -9.357], [-3.826, 1.736, -9.367], [-0.046, 6.267, -9.355], [-1.212, 5.299, -9.356], [-1.217, 1.741, -9.355], [-3.824, 5.309, -9.354], [-0.052, 2.712, -9.358], [-6.289, 0.903, -8.221], [-6.302, 4.459, -8.218], [-2.517, 7.104, -8.224], [-2.52, 3.538, -8.222], [-5.041, 3.577, -8.142], [-5.036, 0.014, -8.152], [-7.548, 0.017, -8.144], [-3.779, 0.865, -8.157], [-3.777, 4.428, -8.148], [-7.558, 3.576, -8.144], [-1.258, 0.868, -8.149], [-1.263, 4.427, -8.149], [-6.293, 1.786, -6.932], [-6.293, 5.349, -6.935], [-2.521, 6.224, -6.934], [-2.522, 2.658, -6.934], [-5.039, 2.669, -6.904], [-3.775, 5.336, -6.906], [-1.264, 1.778, -6.905], [-7.546, 2.668, -6.904], [-5.042, 6.233, -6.904], [-7.546, 6.229, -6.903], [-3.773, 1.774, -6.911], [-1.265, 5.338, -6.909], [-6.3, 0.888, -5.663], [-2.522, 0.001, -5.664], [-2.518, 3.56, -5.669], [-6.295, 4.45, -5.666], [-7.553, 3.561, -5.656], [-1.264, 0.887, -5.652], [-5.042, 0.002, -5.652], [-3.777, 4.448, -5.653], [-5.04, 3.561, -5.656], [-1.262, 4.452, -5.653], [-7.556, -0.001, -5.654], [-3.779, 0.888, -5.656], [-2.517, 2.669, -4.405], [-2.519, 6.229, -4.403], [-6.295, 1.783, -4.401], [-7.554, 2.672, -4.4], [-6.294, 5.341, -4.403], [-5.037, 6.233, -4.4], [-7.551, 6.233, -4.399], [-1.259, 1.778, -4.401], [-5.037, 2.674, -4.403], [-3.779, 5.339, -4.399], [-3.779, 1.78, -4.402], [-1.257, 5.341, -4.4], [0.0, 0.0, -3.147], [-1.259, 4.451, -3.147], [0.0, 3.561, -3.147], [-1.259, 0.89, -3.147], [-5.036, 0.0, -3.147], [-6.294, 4.451, -3.147], [-5.036, 3.561, -3.147], [-6.294, 0.89, -3.147], [-2.518, 0.0, -3.147], [-3.777, 4.451, -3.147], [-2.518, 3.561, -3.147], [-3.777, 0.89, -3.147], [-6.294, 1.78, -1.888], [0.0, 6.231, -1.888], [-6.294, 5.341, -1.888], [0.0, 2.67, -1.888], [-3.777, 1.78, -1.888], [-5.036, 6.231, -1.888], [-3.777, 5.341, -1.888], [-5.036, 2.67, -1.888], [-1.259, 1.78, -1.888], [-2.518, 6.231, -1.888], [-1.259, 5.341, -1.888], [-2.518, 2.67, -1.888], [-5.036, 3.561, -0.629], [-6.294, 0.89, -0.629], [-5.036, 0.0, -0.629], [-6.294, 4.451, -0.629], [-2.518, 3.561, -0.629], [-3.777, 0.89, -0.629], [-2.518, 0.0, -0.629], [-3.777, 4.451, -0.629], [0.0, 3.561, -0.629], [-1.259, 0.89, -0.629], [0.0, 0.0, -0.629], [-1.259, 4.451, -0.629], [-3.777, 5.341, 0.629], [-5.036, 2.67, 0.629], [-3.777, 1.78, 0.629], [-5.036, 6.231, 0.629], [-1.259, 5.341, 0.629], [-2.518, 2.67, 0.629], [-1.259, 1.78, 0.629], [-2.518, 6.231, 0.629], [-6.294, 5.341, 0.629], [-7.553, 2.67, 0.629], [-6.294, 1.78, 0.629], [-7.553, 6.231, 0.629], [-2.518, 0.0, 1.888], [-3.777, 4.451, 1.888], [-2.518, 3.561, 1.888], [-3.777, 0.89, 1.888], [0.0, 0.0, 1.888], [-1.259, 4.451, 1.888], [0.0, 3.561, 1.888], [-1.259, 0.89, 1.888], [-5.036, 0.0, 1.888], [-6.294, 4.451, 1.888], [-5.036, 3.561, 1.888], [-6.294, 0.89, 1.888], [-1.259, 1.78, 3.147], [-2.518, 6.231, 3.147], [-1.259, 5.341, 3.147], [-2.518, 2.67, 3.147], [-6.294, 1.78, 3.147], [-7.553, 6.231, 3.147], [-6.294, 5.341, 3.147], [-7.553, 2.67, 3.147], [-3.777, 1.78, 3.147], [-5.036, 6.231, 3.147], [-3.777, 5.341, 3.147], [-5.036, 2.67, 3.147], [-5.035, 3.559, 4.401], [-1.258, 4.451, 4.4], [-6.296, 0.894, 4.404], [-1.259, 0.891, 4.396], [-5.034, -0.001, 4.401], [-2.521, 3.56, 4.4], [-2.519, -0.006, 4.4], [-6.299, 4.451, 4.401], [-3.778, 4.452, 4.415], [-3.774, 0.89, 4.411], [-7.554, 0.002, 4.41], [-7.557, 3.558, 4.414], [-5.035, 2.678, 5.654], [-2.523, 2.674, 5.651], [-2.521, 6.233, 5.656], [-6.299, 1.784, 5.651], [-5.034, 6.237, 5.655], [-1.253, 5.338, 5.652], [-1.256, 1.776, 5.65], [-6.296, 5.338, 5.654], [-3.784, 1.791, 5.68], [-3.78, 5.352, 5.68], [0.004, 6.224, 5.682], [-7.554, 2.666, 5.688], [-5.03, 0.027, 6.89], [-6.293, 0.875, 6.888], [-1.256, 0.873, 6.889], [-2.525, 3.586, 6.884], [-2.513, 0.026, 6.888], [-5.037, 3.586, 6.894], [-1.259, 4.432, 6.892], [-6.3, 4.433, 6.894], [-3.779, 4.47, 6.964], [-3.77, 0.908, 6.964], [-0.0, 7.116, 6.964], [-7.556, 3.55, 6.971], [-6.249, 1.746, 8.098], [-5.083, 6.275, 8.1], [-2.475, 2.704, 8.086], [-2.479, 6.276, 8.097], [-5.08, 2.713, 8.1], [-1.305, 1.735, 8.1], [-1.308, 5.31, 8.1], [-6.251, 5.303, 8.106], [-3.779, 1.945, 8.308], [-3.781, 5.504, 8.31], [-7.556, 2.507, 8.326], [-0.001, 6.071, 8.33], [-6.178, 0.971, 9.271], [-5.162, 7.042, 9.28], [-2.4, 3.465, 9.267], [-1.386, 4.53, 9.277], [-2.39, 7.024, 9.293], [-1.39, 0.978, 9.294], [-6.162, 4.548, 9.301], [-5.177, 3.444, 9.312], [-3.824, 1.684, 9.632], [-3.737, 5.22, 9.629], [-0.048, 2.783, 9.646], [-7.537, 6.343, 9.661], [-4.913, 5.766, 11.014], [-1.114, 5.63, 11.027], [-6.438, 2.188, 11.008], [-2.657, 2.213, 11.019], [-2.92, 7.007, 12.098], [-6.741, 7.002, 12.099], [-6.649, 4.42, 12.546], [-2.865, 4.416, 12.55], [-1.006, 1.516, 12.828], [-4.805, 1.482, 12.822], [-4.773, 6.018, 13.589], [-0.999, 6.017, 13.611], [-0.963, 3.571, 14.405], [-4.758, 3.57, 14.388], [-2.862, 0.314, 14.566], [-6.642, 0.31, 14.571], [-2.858, 4.978, 15.272], [-6.631, 4.981, 15.28], [-2.871, 2.414, 16.059], [-6.646, 2.41, 16.07], [-0.968, 6.515, 16.344], [-4.741, 6.517, 16.334], [-0.985, 3.934, 17.052], [-4.759, 3.938, 17.043], [-0.981, 1.507, 17.904], [-4.753, 1.508, 17.901], [-2.872, 5.309, 17.948], [-6.648, 5.307, 17.948], [-2.87, 2.879, 18.805], [-6.646, 2.879, 18.804], [-2.849, 0.3, 19.513], [-6.626, 0.301, 19.505], [-0.984, 4.401, 19.788], [-4.757, 4.41, 19.777], [-0.967, 1.835, 20.583], [-4.741, 1.834, 20.574], [-0.969, 6.499, 21.28], [-4.747, 6.504, 21.282], [-2.869, 3.247, 21.462], [-6.627, 3.244, 21.447]]}, "structure_relaxed_in_r2scan": {"lattice_angstrom": [[0.0, 7.121, 0.0], [-7.553, 0.0, 0.0], [0.616, 2.426, 37.073]], "species": ["Cu", "Cu", "Sb", "Sb", "Sb", "Sb", "Cu", "Cu", "Cu", "Cu", "Cu", "Cu", "O", "O", "O", "O", "O", "O", "O", "O", "O", "O", "O", "O", "C", "C", "C", "C", "C", "C", "C", "C", "C", "C", "C", "C", "C", "C", "C", "C", "C", "C", "C", "C", "C", "C", "C", "C", "C", "C", "C", "C", "C", "C", "C", "C", "C", "C", "C", "C", "C", "C", "C", "C", "C", "C", "C", "C", "C", "C", "C", "C", "C", "C", "C", "C", "C", "C", "C", "C", "C", "C", "C", "C", "C", "C", "C", "C", "C", "C", "C", "C", "C", "C", "C", "C", "C", "C", "C", "C", "C", "C", "C", "C", "C", "C", "C", "C", "C", "C", "C", "C", "C", "C", "C", "C", "C", "C", "C", "C", "C", "C", "C", "C", "C", "C", "C", "C", "C", "C", "C", "C", "C", "C", "C", "C", "C", "C", "C", "C", "C", "C", "C", "C", "C", "C", "C", "C", "C", "C", "C", "C", "C", "C", "C", "C", "C", "C", "C", "C", "C", "C", "C", "C", "C", "C", "C", "C", "C", "C", "C", "C", "C", "C", "C", "C", "C", "C", "C", "C", "C", "C", "C", "C", "C", "C", "C", "C", "C", "C", "C", "C", "C", "C", "C", "C", "C", "C", "C", "C", "C", "C", "C", "C", "O", "O", "O", "O", "O", "O", "O", "O", "O", "O", "O", "O", "Cu", "Cu", "Cu", "Cu", "Cu", "Cu", "Sb", "Sb", "Sb", "Sb", "Cu", "Cu", "Cu", "Cu", "Cu", "Cu", "Cu", "Cu", "Sb", "Sb", "Sb", "Sb", "Cu", "Cu", "Cu", "Cu", "Cu", "Cu", "Cu", "Cu", "Sb", "Sb", "Sb", "Sb", "Cu", "Cu", "Cu", "Cu", "Cu", "Cu"], "cartesian_positions_angstrom": [[-7.292, 5.513, -14.894], [-3.514, 5.516, -14.874], [-7.259, 2.889, -14.117], [-3.501, 2.905, -14.088], [-1.61, 0.02, -13.828], [-5.396, 0.005, -13.821], [-1.64, 4.54, -13.406], [-5.452, 4.534, -13.357], [-7.437, 5.905, -12.288], [-3.638, 5.769, -12.285], [-1.309, 2.311, -12.246], [-5.076, 2.259, -12.221], [-6.257, 5.245, -10.953], [-6.346, 1.696, -10.936], [-2.575, 2.751, -10.918], [-2.468, 6.337, -10.917], [-3.923, 0.979, -10.555], [-4.922, 7.045, -10.559], [-1.14, 4.53, -10.549], [-0.132, 3.486, -10.553], [-4.925, 3.512, -10.517], [-3.896, 4.526, -10.529], [-1.135, 0.97, -10.534], [-0.111, 7.071, -10.532], [-6.295, 5.514, -9.606], [-6.294, 1.955, -9.598], [-2.518, 2.501, -9.582], [-2.52, 6.066, -9.58], [-4.991, 6.279, -9.378], [-4.988, 2.713, -9.356], [-3.824, 1.736, -9.363], [-0.049, 6.272, -9.367], [-1.215, 5.299, -9.37], [-1.21, 1.744, -9.358], [-3.825, 5.305, -9.356], [-0.045, 2.72, -9.369], [-6.293, 0.901, -8.234], [-6.295, 4.464, -8.235], [-2.516, 7.109, -8.227], [-2.512, 3.549, -8.225], [-5.036, 3.583, -8.148], [-5.041, 0.016, -8.157], [-7.551, 0.019, -8.153], [-3.778, 0.864, -8.153], [-3.771, 4.432, -8.147], [-7.552, 3.583, -8.155], [-1.259, 0.873, -8.15], [-1.258, 4.435, -8.156], [-6.295, 1.787, -6.948], [-6.295, 5.349, -6.948], [-2.519, 6.222, -6.942], [-2.518, 2.662, -6.94], [-5.039, 2.672, -6.914], [-3.777, 5.342, -6.914], [-1.257, 1.781, -6.913], [-7.546, 2.676, -6.916], [-5.04, 6.236, -6.914], [-7.549, 6.235, -6.915], [-3.774, 1.777, -6.918], [-1.26, 5.34, -6.917], [-6.292, 0.894, -5.671], [-2.514, 0.004, -5.674], [-2.519, 3.563, -5.67], [-6.298, 4.45, -5.675], [-7.56, 3.564, -5.662], [-1.256, 0.894, -5.659], [-5.035, 0.001, -5.66], [-3.777, 4.454, -5.662], [-5.037, 3.562, -5.663], [-1.264, 4.458, -5.66], [-7.55, 0.001, -5.661], [-3.775, 0.892, -5.663], [-2.518, 2.668, -4.409], [-2.52, 6.232, -4.412], [-6.292, 1.786, -4.408], [-7.551, 2.673, -4.406], [-6.295, 5.343, -4.411], [-5.036, 6.231, -4.405], [-7.553, 6.231, -4.405], [-1.258, 1.784, -4.403], [-5.033, 2.673, -4.406], [-3.776, 5.341, -4.404], [-3.776, 1.779, -4.405], [-1.262, 5.344, -4.402], [0.0, 0.0, -3.147], [-1.259, 4.451, -3.147], [0.0, 3.561, -3.147], [-1.259, 0.89, -3.147], [-5.036, 0.0, -3.147], [-6.294, 4.451, -3.147], [-5.036, 3.561, -3.147], [-6.294, 0.89, -3.147], [-2.518, 0.0, -3.147], [-3.777, 4.451, -3.147], [-2.518, 3.561, -3.147], [-3.777, 0.89, -3.147], [-6.294, 1.78, -1.888], [0.0, 6.231, -1.888], [-6.294, 5.341, -1.888], [0.0, 2.67, -1.888], [-3.777, 1.78, -1.888], [-5.036, 6.231, -1.888], [-3.777, 5.341, -1.888], [-5.036, 2.67, -1.888], [-1.259, 1.78, -1.888], [-2.518, 6.231, -1.888], [-1.259, 5.341, -1.888], [-2.518, 2.67, -1.888], [-5.036, 3.561, -0.629], [-6.294, 0.89, -0.629], [-5.036, 0.0, -0.629], [-6.294, 4.451, -0.629], [-2.518, 3.561, -0.629], [-3.777, 0.89, -0.629], [-2.518, 0.0, -0.629], [-3.777, 4.451, -0.629], [0.0, 3.561, -0.629], [-1.259, 0.89, -0.629], [0.0, 0.0, -0.629], [-1.259, 4.451, -0.629], [-3.777, 5.341, 0.629], [-5.036, 2.67, 0.629], [-3.777, 1.78, 0.629], [-5.036, 6.231, 0.629], [-1.259, 5.341, 0.629], [-2.518, 2.67, 0.629], [-1.259, 1.78, 0.629], [-2.518, 6.231, 0.629], [-6.294, 5.341, 0.629], [-7.553, 2.67, 0.629], [-6.294, 1.78, 0.629], [-7.553, 6.231, 0.629], [-2.518, 0.0, 1.888], [-3.777, 4.451, 1.888], [-2.518, 3.561, 1.888], [-3.777, 0.89, 1.888], [0.0, 0.0, 1.888], [-1.259, 4.451, 1.888], [0.0, 3.561, 1.888], [-1.259, 0.89, 1.888], [-5.036, 0.0, 1.888], [-6.294, 4.451, 1.888], [-5.036, 3.561, 1.888], [-6.294, 0.89, 1.888], [-1.259, 1.78, 3.147], [-2.518, 6.231, 3.147], [-1.259, 5.341, 3.147], [-2.518, 2.67, 3.147], [-6.294, 1.78, 3.147], [-7.553, 6.231, 3.147], [-6.294, 5.341, 3.147], [-7.553, 2.67, 3.147], [-3.777, 1.78, 3.147], [-5.036, 6.231, 3.147], [-3.777, 5.341, 3.147], [-5.036, 2.67, 3.147], [-5.033, 3.561, 4.404], [-1.262, 4.452, 4.402], [-6.294, 0.891, 4.403], [-1.261, 0.893, 4.406], [-5.034, 0.0, 4.402], [-2.52, 3.56, 4.4], [-2.522, 0.002, 4.402], [-6.294, 4.452, 4.405], [-3.775, 4.452, 4.414], [-3.779, 0.893, 4.416], [-7.554, 0.005, 4.412], [-7.554, 3.565, 4.412], [-5.038, 2.674, 5.658], [-2.518, 2.675, 5.654], [-2.523, 6.232, 5.656], [-6.301, 1.777, 5.656], [-5.038, 6.235, 5.656], [-1.257, 5.338, 5.656], [-1.255, 1.778, 5.662], [-6.302, 5.341, 5.659], [-3.778, 1.794, 5.688], [-3.782, 5.351, 5.686], [-0.005, 6.224, 5.686], [-7.554, 2.664, 5.685], [-5.036, 0.016, 6.895], [-6.3, 0.869, 6.892], [-1.261, 0.868, 6.9], [-2.52, 3.578, 6.896], [-2.521, 0.015, 6.898], [-5.04, 3.582, 6.898], [-1.258, 4.434, 6.896], [-6.301, 4.436, 6.9], [-3.779, 4.463, 6.973], [-3.779, 0.901, 6.97], [-0.005, 7.107, 6.975], [-7.555, 3.548, 6.974], [-6.25, 1.736, 8.101], [-5.083, 6.265, 8.105], [-2.472, 2.705, 8.102], [-2.47, 6.269, 8.11], [-5.09, 2.717, 8.112], [-1.306, 1.735, 8.111], [-1.304, 5.298, 8.111], [-6.251, 5.295, 8.121], [-3.783, 1.955, 8.325], [-3.777, 5.507, 8.326], [-7.555, 2.497, 8.343], [-0.002, 6.058, 8.348], [-6.181, 0.938, 9.263], [-5.149, 7.046, 9.276], [-2.393, 3.48, 9.276], [-1.368, 4.499, 9.274], [-2.394, 7.042, 9.286], [-1.384, 0.967, 9.292], [-6.176, 4.53, 9.302], [-5.177, 3.475, 9.304], [-3.848, 1.696, 9.659], [-3.727, 5.237, 9.663], [-0.057, 2.758, 9.68], [-7.516, 6.318, 9.695], [-4.914, 5.78, 11.024], [-1.149, 5.658, 11.03], [-6.349, 2.175, 10.966], [-2.596, 2.151, 10.996], [-2.915, 7.018, 12.137], [-6.722, 7.02, 12.101], [-6.664, 4.427, 12.565], [-2.88, 4.414, 12.57], [-0.979, 1.546, 12.843], [-4.776, 1.524, 12.844], [-4.786, 6.038, 13.618], [-1.01, 6.036, 13.63], [-0.978, 3.589, 14.422], [-4.782, 3.594, 14.424], [-2.865, 0.317, 14.602], [-6.651, 0.329, 14.59], [-2.877, 4.992, 15.265], [-6.661, 5.005, 15.27], [-2.862, 2.413, 16.087], [-6.632, 2.414, 16.1], [-0.993, 6.555, 16.365], [-4.77, 6.554, 16.356], [-0.978, 3.954, 17.017], [-4.747, 3.958, 17.012], [-0.985, 1.531, 17.926], [-4.753, 1.533, 17.92], [-2.87, 5.323, 17.892], [-6.645, 5.315, 17.893], [-2.86, 2.897, 18.803], [-6.642, 2.895, 18.803], [-2.883, 0.295, 19.463], [-6.657, 0.299, 19.446], [-0.971, 4.438, 19.726], [-4.748, 4.44, 19.72], [-0.996, 1.86, 20.549], [-4.768, 1.85, 20.548], [-0.981, 6.533, 21.208], [-4.756, 6.529, 21.228], [-2.892, 3.268, 21.398], [-6.649, 3.259, 21.391]]}}], "run_times": ["structure search with the learned potential PET-MAD (256 atoms): 1,934 s on 16 vCPUs (AMD EPYC).", "r²SCAN relaxation in our DFT code (256 atoms): 397 s on 16 vCPUs (AMD EPYC).", "r²SCAN single point in our DFT code (256 atoms): 1,801 s on 16 vCPUs (AMD EPYC)."]}